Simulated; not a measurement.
{"formula": "LuPO4", "space_group": "I4_1/amd", "property": "relaxed structure and ground state", "method": {"name": "RPBE", "program": "dft", "in_general": "The crystal is relaxed with density functional theory in a plane-wave PAW code, using RPBE, a GGA functional, with spin. DFT starts from a learned potential's guess (PET-MAD or PET-OMat) where that lies near the starting structure, and from the starting structure too where the guess goes far. A few collinear magnetic orders are tried wherever a moment survives, and the relaxation keeps the starting symmetry unless such an order lowers it. All this is at 0 K, for perfectly ordered crystals, without zero-point energy, spin–orbit coupling, a Hubbard U or long-range dispersion forces."}, "structure": {"origin_choice": 2, "cell": {"a": 6.976, "c": 6.029}, "sites": [["Lu", "4a", 0, 0.75, 0.125], ["P", "4b", 0, 0.25, 0.375], ["O", "16h", 0, 0.0757, 0.2119]], "relaxed_in": "RPBE", "starting_structure": "a measured one from the Crystallography Open Database", "before_relaxation": {"space_group": "I4_1/amd", "origin_choice": 2, "cell": {"a": 6.79, "c": 5.956}, "sites": [["Lu", "4a", 0, 0.75, 0.125], ["P", "4b", 0, 0.25, 0.375], ["O", "16h", 0, 0.0723, 0.2163]]}}, "values": {"volume_Å3_per_atom": 12.22, "density_g_per_cm3": 6.11, "formation_energy_eV_per_atom": -2.778, "band_gap_eV": 5.74, "least_direct_gap_eV": 5.74, "magnetic_order": "none"}, "measured": ["Measured at 298 K: a = 6.790 Å and c = 5.956 Å (Patwe et al., American Mineralogist, 2009; COD 9013507). The relaxed volume is 6.8% larger. In the measured cell, the relaxed fractional coordinates put every atom within 0.04 Å of its measured place."], "notes_on_the_results": {"notes": ["Relaxed LuPO₄: space group I4_1/amd, 12 atoms in the primitive cell, 12.22 Å³ per atom, 6.11 g/cm³", "Neighbours: Lu has 8 O (4 at 2.33 and 4 at 2.37 Å) [distorted LuO₈ triangular dodecahedron]. P has 4 O at 1.56 Å. O has 1 P at 1.56 Å and 2 Lu at 2.33 and 2.37 Å. The shortest Lu–Lu distance is 3.80 Å.", "Formation energy: −2.778 eV per atom, from hcp Lu (space group P6_3/mmc), black P (space group Cmce; measured enthalpies usually start from red P or else from white P, which lies higher) and O₂ molecules.", "Magnetism: no moments survive from a start with parallel spins.", "Band gap (RPBE): 5.74 eV, direct, at Γ."]}, "run_times": {"this_calculation": ["RPBE single point, 2 runs (12 atoms): 5 s (4×4×4 k-mesh, spin-polarised) and 5 s (256 k-points) on 4 vCPUs (AMD EPYC).", "RPBE relaxation (12 atoms, 4×4×4 k-mesh, 7 steps): 6 s on 4 vCPUs (AMD EPYC).", "RPBE single point with band energies, 3 runs (12 atoms, 4×4×4 k-mesh): from 3 s (bands at 8 k-points) to 6 s (bands at 10 k-points) on 4 vCPUs, summing to 14 s.", "Together these used 2.0 vCPU-minutes."]}}